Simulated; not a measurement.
{"series": "Exchange of F in TaF5 with a co-reactant, in the gas", "what_changes": "the co-reactant", "about": "These values are gathered from the members' own records, and the series may have further members that aren't given here. A pair of members is compared in the methods that have both. The methods disagree on it if two put it in opposite orders, each by more than any stated margin, and it's otherwise too close to tell if one is within that margin. Signs are counted likewise. A percentage is null where the mean size is within the margin. Agreement between methods doesn't show that they're right.", "quantities": [{"quantity": "the reaction's enthalpy at 298 K, in kJ/mol", "methods_and_checks": ["Single points, in Gaussian bases, on PBE0-D3(BJ) structures, with shared vibrational and spin–orbit terms. CCSD(T) is in a triple-zeta basis, with MP2's correction to quadruple zeta. A member may never have been made. The check that follows covers only the members that are marked as within it. On 30 measured exchange enthalpies (nearly all the mean, per ligand, of replacing all of a centre's halides, methyls or hydrides with HF or water), ωB97M-V is off by a mean of 5 kJ/mol (11%), and passes the marks that were set beforehand."], "members": [{"member": "H2, which leaves H on the centre and gives H–F", "ωB97M-V": 157.8, "PBE0-D3(BJ)": 152.5, "r²SCAN-D4": 172.9, "ωB97M(2)": 159.0, "CCSD(T)": 163.2}, {"member": "SiH4, which leaves H on the centre and gives SiH3–F", "ωB97M-V": 47.7, "PBE0-D3(BJ)": 52.4, "r²SCAN-D4": 58.7, "ωB97M(2)": 49.6, "CCSD(T)": 51.6}, {"member": "NH3, which leaves NH2 on the centre and gives H–F", "ωB97M-V": 52.9, "PBE0-D3(BJ)": 51.0, "r²SCAN-D4": 60.9, "ωB97M(2)": 51.3, "CCSD(T)": 52.6}, {"member": "H2O, which leaves OH on the centre and gives H–F", "ωB97M-V": 24.5, "PBE0-D3(BJ)": 23.6, "r²SCAN-D4": 28.1, "ωB97M(2)": 23.7, "CCSD(T)": 23.6}, {"member": "H2S, which leaves SH on the centre and gives H–F", "ωB97M-V": 68.4, "PBE0-D3(BJ)": 59.0, "r²SCAN-D4": 68.8, "ωB97M(2)": 64.1, "CCSD(T)": 67.6}], "agreement": {"margin": 4.0, "all methods": {"on_each_member's_sign": {"agree": 5, "disagree": 0}, "on_each_pair's_order": {"agree": 9, "disagree": 0, "too_close_to_tell": 1}}, "PBE0-D3(BJ) against ωB97M-V": {"on_each_member's_sign": {"agree": 5, "disagree": 0}, "on_each_pair's_order": {"agree": 9, "disagree": 0, "too_close_to_tell": 1}, "mean_difference": -2.56, "mean_absolute_difference_as_percent_of_the_mean_size": 6.3, "mean_absolute_difference_in_changes_between_members_as_percent_of_their_mean_size": 11.3}, "r²SCAN-D4 against ωB97M-V": {"on_each_member's_sign": {"agree": 5, "disagree": 0}, "on_each_pair's_order": {"agree": 9, "disagree": 0, "too_close_to_tell": 1}, "mean_difference": 7.62, "mean_absolute_difference_as_percent_of_the_mean_size": 10.8, "mean_absolute_difference_in_changes_between_members_as_percent_of_their_mean_size": 12.8}, "ωB97M(2) against ωB97M-V": {"on_each_member's_sign": {"agree": 5, "disagree": 0}, "on_each_pair's_order": {"agree": 9, "disagree": 0, "too_close_to_tell": 1}, "mean_difference": -0.72, "mean_absolute_difference_as_percent_of_the_mean_size": 2.8, "mean_absolute_difference_in_changes_between_members_as_percent_of_their_mean_size": 5.3}, "CCSD(T) against ωB97M-V": {"on_each_member's_sign": {"agree": 5, "disagree": 0}, "on_each_pair's_order": {"agree": 9, "disagree": 0, "too_close_to_tell": 1}, "mean_difference": 1.46, "mean_absolute_difference_as_percent_of_the_mean_size": 3.2, "mean_absolute_difference_in_changes_between_members_as_percent_of_their_mean_size": 6.0}}}, {"quantity": "the saddle point's enthalpy over the separate reactants at 298 K, in kJ/mol", "methods_and_checks": ["Single points, in Gaussian bases, on PBE0-D3(BJ) structures, with shared vibrational and spin–orbit terms. CCSD(T) is in a triple-zeta basis, with MP2's correction to quadruple zeta. A member may never have been made. The check that follows covers only the members that are marked as within it. A check on 9 measured activation energies (of β-hydride elimination from alkyls of B, Al and Ga, and of the decay of SiH4, Si2H6 and GeH4) missed its marks, as only 5 gave a saddle in PBE0. With ωB97M-V added for such saddles, 9 of the same cases give one, and ωB97M-V is off by a mean of 10 kJ/mol (6.3%), and most on Si2H6, whose saddle lies under its products. Its changes between like molecules are 83% off, and too few are clear for a verdict. Any complex of the two reactants isn't calculated here. Where a Lewis acid meets a base such as NH3 or H2O, the barrier from their complex can be higher by 100 kJ/mol or more."], "members": [{"member": "H2, which leaves H on the centre and gives H–F", "note": "In enthalpy the saddle lies below the separate products, so parting those takes more than this barrier.", "ωB97M-V": 148.6, "PBE0-D3(BJ)": 139.9, "r²SCAN-D4": 142.5, "ωB97M(2)": 148.9, "CCSD(T)": 155.9}, {"member": "SiH4, which leaves H on the centre and gives SiH3–F", "ωB97M-V": 68.3, "PBE0-D3(BJ)": 70.3, "r²SCAN-D4": 69.2, "ωB97M(2)": 69.4, "CCSD(T)": 72.9}, {"member": "NH3, which leaves NH2 on the centre and gives H–F", "note": "In enthalpy the saddle lies below the separate products, so parting those takes more than this barrier.", "ωB97M-V": 43.4, "PBE0-D3(BJ)": 39.9, "r²SCAN-D4": 45.3, "ωB97M(2)": 41.8, "CCSD(T)": 45.5}, {"member": "H2O, which leaves OH on the centre and gives H–F", "note": "In enthalpy the saddle lies below the separate products, so parting those takes more than this barrier.", "ωB97M-V": 0.7, "PBE0-D3(BJ)": 2.3, "r²SCAN-D4": -5.0, "ωB97M(2)": 0.7, "CCSD(T)": 1.9}, {"member": "H2S, which leaves SH on the centre and gives H–F", "note": "In enthalpy the saddle lies below the separate products, so parting those takes more than this barrier.", "ωB97M-V": 36.0, "PBE0-D3(BJ)": 27.8, "r²SCAN-D4": 24.5, "ωB97M(2)": 34.9, "CCSD(T)": 40.4}], "agreement": {"margin": 4.0, "all methods": {"on_each_member's_sign": {"agree": 4, "disagree": 0, "too_close_to_tell": 1}, "on_each_pair's_order": {"agree": 10, "disagree": 0}}, "PBE0-D3(BJ) against ωB97M-V": {"on_each_member's_sign": {"agree": 4, "disagree": 0, "too_close_to_tell": 1}, "on_each_pair's_order": {"agree": 10, "disagree": 0}, "mean_difference": -3.36, "mean_absolute_difference_as_percent_of_the_mean_size": 8.1, "mean_absolute_difference_in_changes_between_members_as_percent_of_their_mean_size": 9.5}, "r²SCAN-D4 against ωB97M-V": {"on_each_member's_sign": {"agree": 4, "disagree": 0, "too_close_to_tell": 1}, "on_each_pair's_order": {"agree": 10, "disagree": 0}, "mean_difference": -4.1, "mean_absolute_difference_as_percent_of_the_mean_size": 8.8, "mean_absolute_difference_in_changes_between_members_as_percent_of_their_mean_size": 10.3}, "ωB97M(2) against ωB97M-V": {"on_each_member's_sign": {"agree": 4, "disagree": 0, "too_close_to_tell": 1}, "on_each_pair's_order": {"agree": 10, "disagree": 0}, "mean_difference": -0.26, "mean_absolute_difference_as_percent_of_the_mean_size": 1.4, "mean_absolute_difference_in_changes_between_members_as_percent_of_their_mean_size": 2.1}, "CCSD(T) against ωB97M-V": {"on_each_member's_sign": {"agree": 4, "disagree": 0, "too_close_to_tell": 1}, "on_each_pair's_order": {"agree": 10, "disagree": 0}, "mean_difference": 3.92, "mean_absolute_difference_as_percent_of_the_mean_size": 6.6, "mean_absolute_difference_in_changes_between_members_as_percent_of_their_mean_size": 4.5}}}]}